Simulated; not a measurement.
{"material": "amorphous Y₀.₆Zr₀.₄O₁.₇ on InGaP₂", "family": "amorphous insulators on silicon, germanium and other cubic channels", "design": {"channel": "InGaP2", "host": "Y", "guest": "Zr", "share": 0.4, "nitrogen": 0}, "what": "one cell of amorphous Y₀.₆Zr₀.₄O₁.₇", "formula": "Y22Zr15O63", "method": "Quenched from the melt with the learned potential PET-MAD, which also gave the vibrations, and relaxed with its cell in r²SCAN (our DFT code). The gap with vibrations is from one snapshot, so its difference from the gap at rest is noisy. A gap is at Γ. It passes over one filled level for every 20 anions, and up to as many empty ones that are spread over fewer than ten atoms. The optical permittivity is from r²SCAN in VASP.", "check_against_measurements": {"summary": "This method failed its check, against internal photoemission from one group on 12 channels and photoemission from seven groups on silicon. Between channels, a change in the insulator's conduction edge over the channel's valence edge was 0.68 eV off (root mean square), where 0.5 was allowed and predicting no change gives 0.70. A change of insulator was 0.69 eV off for electrons, against 0.64, and 0.87 for holes, against 0.92. Without silica, both were about twice as far off as predicting no change. Against internal photoemission, the conduction edges of insulators other than silica lay 0.5 eV too low on silicon, on average, and 0.5 eV too high on germanium. Barriers for holes were 0.7 eV too high on average, and Al₂O₃'s and HfO₂'s on silicon 0.9 to 2.3 eV too high. Nine of the alloy channels weren't compared, SiGe among them. The channel's gap, which the barrier for electrons subtracts, is unchecked, as are the density, the permittivity and the bonds.", "properties": {}}, "caveats": ["By our own rule, a cell is partly crystallised if its cations' strongest Bragg peak is over half a perfect crystal's. Glassy ones have 0.15 to 0.4 of it, and some lie between.", "The hybrid's gaps of these glasses can miss those of real films by about 2 eV either way. Silica's is 9.9 eV against a measured 8.9 (Afanas'ev and Stesmans, 2000)."], "quench_ps": 13.8, "partly_crystallised": false, "density_g_cm3": 5.266, "optical_permittivity_zz": 4.236, "gap_ev": {"r2scan": 4.556, "hse06": 5.65, "dielectric_dependent_pbe0": 6.286, "dielectric_dependent_pbe0_with_vibrations": 5.961}, "cations": {"Y": {"anions_around": 6.5, "median_bond_angstrom": 2.287}, "Zr": {"anions_around": 6.467, "median_bond_angstrom": 2.133}}, "largest_force_left_ev_angstrom": 0.032, "structure_from_learned_potential": {"lattice_angstrom": [[11.176, 0.0, 0.0], [0.0, 11.176, 0.0], [0.0, 0.0, 11.176]], "sites_fractional": [["Zr", 0.5583, 0.657, 0.5994], ["Zr", 0.1597, 0.3181, 0.0024], ["O", 0.1079, 0.9939, 0.0296], ["Y", 0.7963, 0.3129, 0.1886], ["Y", 0.2829, 0.9356, 0.9842], ["O", 0.3952, 0.0485, 0.876], ["Zr", 0.5302, 0.1277, 0.5228], ["Y", 0.7295, 0.9236, 0.5578], ["O", 0.192, 0.7649, 0.0948], ["O", 0.3524, 0.1103, 0.5714], ["Zr", 0.5514, 0.7881, 0.3433], ["O", 0.5392, 0.1709, 0.0658], ["O", 0.2032, 0.4772, 0.092], ["Y", 0.9557, 0.1109, 0.9567], ["O", 0.2478, 0.5774, 0.8433], ["O", 0.8106, 0.8244, 0.0724], ["O", 0.1085, 0.4238, 0.3986], ["Zr", 0.4498, 0.3192, 0.9995], ["O", 0.6873, 0.6573, 0.9556], ["O", 0.1683, 0.7555, 0.6053], ["Y", 0.6629, 0.1281, 0.9175], ["Y", 0.2699, 0.1461, 0.7561], ["O", 0.8081, 0.4563, 0.765], ["O", 0.7575, 0.4486, 0.0362], ["O", 0.937, 0.9229, 0.8877], ["O", 0.68, 0.674, 0.2167], ["O", 0.8368, 0.1967, 0.8188], ["O", 0.6403, 0.9262, 0.9258], ["Y", 0.0007, 0.3189, 0.7388], ["O", 0.8488, 0.1626, 0.3026], ["Zr", 0.6627, 0.486, 0.8853], ["O", 0.8827, 0.4907, 0.2269], ["Y", 0.0759, 0.5294, 0.2368], ["O", 0.6804, 0.3924, 0.3219], ["Y", 0.405, 0.4158, 0.6893], ["Y", 0.3344, 0.6133, 0.0238], ["Zr", 0.2914, 0.7315, 0.7476], ["Zr", 0.2724, 0.8048, 0.2574], ["O", 0.3821, 0.7971, 0.3998], ["Y", 0.9922, 0.8091, 0.3662], ["O", 0.1051, 0.1976, 0.8623], ["O", 0.3273, 0.4052, 0.495], ["Zr", 0.8777, 0.5771, 0.6265], ["Y", 0.3002, 0.9221, 0.5289], ["Y", 0.743, 0.566, 0.3746], ["Y", 0.5883, 0.7953, 0.0662], ["O", 0.1724, 0.6679, 0.3394], ["O", 0.427, 0.808, 0.6478], ["O", 0.8947, 0.2854, 0.574], ["O", 0.5932, 0.3135, 0.8639], ["O", 0.1681, 0.2747, 0.6378], ["O", 0.5398, 0.3097, 0.5819], ["O", 0.4285, 0.7314, 0.1729], ["O", 0.3202, 0.9828, 0.1785], ["O", 0.0393, 0.2385, 0.1068], ["O", 0.7184, 0.1285, 0.5224], ["O", 0.6029, 0.9137, 0.2227], ["Zr", 0.899, 0.1315, 0.4727], ["Y", 0.0415, 0.8855, 0.7173], ["O", 0.1363, 0.7734, 0.8604], ["O", 0.9235, 0.7132, 0.7326], ["Zr", 0.0106, 0.8307, 0.0535], ["O", 0.5131, 0.1861, 0.3541], ["O", 0.3304, 0.3224, 0.8545], ["O", 0.3989, 0.7825, 0.9052], ["O", 0.0485, 0.5136, 0.6705], ["Zr", 0.4155, 0.1543, 0.2066], ["O", 0.9228, 0.9906, 0.6044], ["O", 0.6043, 0.0844, 0.7128], ["O", 0.9705, 0.7005, 0.1974], ["O", 0.9824, 0.9365, 0.2038], ["O", 0.2249, 0.9542, 0.7205], ["O", 0.5541, 0.5407, 0.7386], ["O", 0.5415, 0.952, 0.4765], ["O", 0.4888, 0.497, 0.984], ["O", 0.8408, 0.9321, 0.3954], ["O", 0.6758, 0.7548, 0.4663], ["O", 0.793, 0.1316, 0.0661], ["Y", 0.1258, 0.0827, 0.2289], ["Y", 0.7882, 0.9916, 0.2135], ["O", 0.0707, 0.1453, 0.4168], ["O", 0.6651, 0.7916, 0.7023], ["O", 0.2961, 0.2121, 0.063], ["O", 0.1693, 0.9146, 0.3666], ["Y", 0.5125, 0.9253, 0.779], ["O", 0.9442, 0.6632, 0.968], ["Y", 0.1935, 0.5707, 0.5127], ["Y", 0.7882, 0.7985, 0.8629], ["Zr", 0.0618, 0.5972, 0.843], ["Y", 0.7202, 0.2761, 0.6699], ["O", 0.046, 0.4298, 0.9027], ["O", 0.528, 0.5933, 0.4235], ["O", 0.4399, 0.3446, 0.1861], ["O", 0.9254, 0.6366, 0.4627], ["Y", 0.4943, 0.3937, 0.3698], ["O", 0.3553, 0.5971, 0.6302], ["O", 0.7143, 0.5444, 0.5672], ["Zr", 0.817, 0.6193, 0.1031], ["Zr", 0.1937, 0.2782, 0.458], ["O", 0.2707, 0.1971, 0.3116]]}, "structure_after_r2scan": {"lattice_angstrom": [[11.028, 0.411, 0.378], [0.411, 10.724, -0.164], [0.378, -0.164, 11.583]], "sites_fractional": [["Zr", 0.5582, 0.6308, 0.603], ["Zr", 0.1666, 0.3233, 0.982], ["O", 0.1023, 0.007, 0.0362], ["Y", 0.8243, 0.3156, 0.1869], ["Y", 0.2908, 0.9695, 0.9796], ["O", 0.407, 0.057, 0.85], ["Zr", 0.5177, 0.1558, 0.4984], ["Y", 0.737, 0.9271, 0.5707], ["O", 0.1916, 0.7741, 0.0885], ["O", 0.3378, 0.1073, 0.536], ["Zr", 0.5534, 0.8106, 0.3838], ["O", 0.5348, 0.1348, 0.0541], ["O", 0.2062, 0.4801, 0.0719], ["Y", 0.9616, 0.1337, 0.9623], ["O", 0.2469, 0.5823, 0.8162], ["O", 0.7927, 0.8317, 0.0904], ["O", 0.1454, 0.4207, 0.3937], ["Zr", 0.45, 0.2967, 0.992], ["O", 0.6775, 0.655, 0.9832], ["O", 0.1486, 0.7807, 0.5979], ["Y", 0.6901, 0.096, 0.928], ["Y", 0.2936, 0.1494, 0.7322], ["O", 0.804, 0.4821, 0.7793], ["O", 0.7724, 0.4455, 0.0447], ["O", 0.9092, 0.9448, 0.9089], ["O", 0.6833, 0.6808, 0.2396], ["O", 0.8528, 0.2029, 0.8231], ["O", 0.6166, 0.9055, 0.941], ["Y", 0.9981, 0.3244, 0.7347], ["O", 0.9096, 0.1739, 0.3073], ["Zr", 0.6668, 0.4787, 0.9106], ["O", 0.8935, 0.4957, 0.237], ["Y", 0.0916, 0.5173, 0.233], ["O", 0.6833, 0.3915, 0.313], ["Y", 0.3687, 0.4239, 0.6965], ["Y", 0.3288, 0.6227, 0.9929], ["Zr", 0.2837, 0.7497, 0.7241], ["Zr", 0.2805, 0.7965, 0.2421], ["O", 0.3692, 0.8355, 0.3895], ["Y", 0.9849, 0.8098, 0.3485], ["O", 0.1163, 0.1911, 0.8476], ["O", 0.3971, 0.3385, 0.4709], ["Zr", 0.8464, 0.604, 0.6421], ["Y", 0.2282, 0.9517, 0.5016], ["Y", 0.7524, 0.5615, 0.3833], ["Y", 0.5704, 0.8058, 0.0985], ["O", 0.1696, 0.6699, 0.3316], ["O", 0.4463, 0.7923, 0.6461], ["O", 0.8852, 0.2812, 0.5911], ["O", 0.6155, 0.2903, 0.8851], ["O", 0.1985, 0.3173, 0.6386], ["O", 0.4962, 0.2434, 0.6597], ["O", 0.4184, 0.6896, 0.1569], ["O", 0.3633, 0.9501, 0.1509], ["O", 0.0315, 0.267, 0.1003], ["O", 0.7073, 0.1459, 0.5258], ["O", 0.5875, 0.9255, 0.2507], ["Zr", 0.9059, 0.135, 0.4808], ["Y", 0.026, 0.9142, 0.7353], ["O", 0.124, 0.7879, 0.8583], ["O", 0.927, 0.7387, 0.7424], ["Zr", 0.0116, 0.8356, 0.0509], ["O", 0.534, 0.1793, 0.3244], ["O", 0.3243, 0.3261, 0.8657], ["O", 0.3793, 0.7914, 0.882], ["O", 0.0261, 0.5253, 0.6684], ["Zr", 0.4222, 0.1332, 0.2017], ["O", 0.9271, 0.9886, 0.5933], ["O", 0.6754, 0.0319, 0.7409], ["O", 0.9767, 0.6969, 0.1854], ["O", 0.9655, 0.9408, 0.1971], ["O", 0.2227, 0.9611, 0.7085], ["O", 0.5358, 0.5155, 0.7341], ["O", 0.5555, 0.9642, 0.4956], ["O", 0.4873, 0.4834, 0.981], ["O", 0.8316, 0.9489, 0.3967], ["O", 0.6854, 0.7482, 0.4867], ["O", 0.7953, 0.1401, 0.0843], ["Y", 0.0938, 0.0987, 0.2238], ["Y", 0.7722, 0.0015, 0.2247], ["O", 0.0951, 0.134, 0.4774], ["O", 0.6905, 0.7376, 0.7098], ["O", 0.29, 0.1882, 0.0538], ["O", 0.1451, 0.924, 0.3311], ["Y", 0.5252, 0.9036, 0.7811], ["O", 0.9382, 0.6714, 0.9675], ["Y", 0.1471, 0.5901, 0.5141], ["Y", 0.7842, 0.7893, 0.8845], ["Zr", 0.0555, 0.6099, 0.8295], ["Y", 0.7041, 0.2526, 0.6937], ["O", 0.0495, 0.4355, 0.8891], ["O", 0.5304, 0.603, 0.4259], ["O", 0.4294, 0.3309, 0.1684], ["O", 0.9325, 0.6446, 0.4776], ["Y", 0.4934, 0.4187, 0.3226], ["O", 0.3268, 0.5952, 0.6026], ["O", 0.7192, 0.5141, 0.5638], ["Zr", 0.8184, 0.6258, 0.1154], ["Zr", 0.2264, 0.2659, 0.4618], ["O", 0.2618, 0.1688, 0.3012]]}, "run_times": ["r²SCAN and HSE06 on the channel's crystal in our DFT code (8 atoms): 85 s on 16 vCPUs (Intel Xeon).", "melt, quench and vibrations of the glass with PET-MAD, 6 runs (100 atoms): 1,414 to 1,990 s each on 4 vCPUs (AMD EPYC).", "r²SCAN relaxation of the glass in our DFT code, 6 runs (100 atoms): 198 to 527 s each on 16 vCPUs (AMD EPYC, Intel Xeon).", "levels of the glass in our DFT code, once with HSE06 and twice with dielectric-dependent PBE0, 6 runs (100 atoms): 188 to 588 s each on 16 vCPUs (AMD EPYC, Intel Xeon).", "melt and quench of the insulator on the channel with PET-MAD, 10 runs (227 atoms): 833 to 1,449 s each on 16 vCPUs (AMD EPYC).", "r²SCAN relaxation of the stack in our DFT code, 10 runs (227 atoms): 212 to 388 s each on 16 vCPUs (AMD EPYC, Intel Xeon)."]}